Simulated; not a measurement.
{"formula": "Sc3Se2S", "space_group": "Immm", "property": "optical response and colour of a metal", "method": {"name": "r²SCAN", "program": "dft", "known_error": "In our tests on 21 metals, its reflectance near 633 nm missed the measured one by 4 percentage points in the median, but by 19 to 28 in copper, TiN and AuAl₂, and in an earlier test by 38 in VN."}, "notes": ["The spectrum is that of independent particles, without local fields or spin–orbit coupling. The free electrons' damping isn't calculated, but taken as 0.1 eV. The transitions between bands are smeared by 0.1 eV, and their lifetimes, which would smooth peaks and dips, are left out.", "A reflectance is a flat surface's at normal incidence, and the colour is that of its mirror reflection in daylight. They and ε are means over polarisations. The film is free-standing and has that mean ε, and the sunlight is AM1.5G. The sphere is far smaller than the wavelength, and a value for a range is a mean over photon energy. The dip is the lowest clear local minimum from 390 to 750 nm, and its place is only rough.", "The lowest plasmon is taken as the first energy at which ε₁ rises through zero with an ε₂ under 2, or under 5 if that zero is sharp. The strongest peak of energy loss can lie far higher."], "values": {"unscreened_plasma_energy_of_free_electrons_eV": 4.48, "least_unscreened_plasma_energy_over_polarisations_eV": 2.26, "polarisation_of_plasmon_and_onset": "along b", "lowest_plasmon_eV": 2.56, "interband_onset_eV": null, "width_of_clear_window_above_plasmon_eV": 0.0, "reflectance_percent": {"450 nm": 12, "550 nm": 48, "633 nm": 63, "650 nm": 64}, "permittivity_at_633_nm": {"ε1": -4.9, "ε2": 5.8}, "dip_in_reflectance": {"wavelength_nm": 420, "reflectance_percent": 8}, "interband_ε2": {"0.5 eV": 12, "0.75 eV": 23, "1 eV": 23, "1.25 eV": 17, "1.5 eV": 8.8, "2 eV": 5.2, "3 eV": 1.2, "5 eV": 7.2}, "plasmonic_quality_−ε1/ε2_at_633_nm": 0.85, "colour_CIELAB": {"L*": 75, "a*": 2, "b*": 49, "C*": 49}, "sunlight_absorbed_by_an_opaque_piece_percent": 42, "daylight_through_a_10_nm_film_percent": 66, "width_of_hyperbolic_range_eV": 0.19, "absorption_of_a_small_sphere_in_water_um2_per_um3": {"400 to 700 nm": 38, "700 to 1350 nm": 7.9}, "mean_interband_ε2_from_800_to_2500_nm": 17}, "structure": {"cell": {"a": 3.806, "b": 5.341, "c": 11.526}, "sites": [["Sc", "2a", 0, 0, 0], ["Sc", "4i", 0, 0, 0.3548], ["Se", "4j", 0.5, 0, 0.1719], ["S", "2d", 0.5, 0, 0.5]], "relaxed_in": "r²SCAN", "starting_structure": "a calculated one from the Alexandria database"}, "ground_state": {"method": "r²SCAN", "program": "dft", "energy_above_hull_meV_per_atom": 47, "magnetic_order": "none"}, "notes_on_the_results": {"notes": ["The free electrons' plasma energy is 4.48 eV (4.5 along a, 5.9 along b and 2.3 along c). The plasmon is given for light polarised along b, where the crystal conducts best. With the transitions between bands, the lowest plasmon lies at 2.56 eV, where that polarisation's ε₁ rises through zero and ε₂, with the free electrons' part, is 1.6. By axis, the lowest plasmons are: none under 8 eV (a zero at 2.54 eV is too damped) along a, 2.56 eV along b and none under 8 eV (a zero at 0.41 eV is too damped) along c.", "Up to 8 eV, the mean ε₂ of the transitions between bands has local peaks of 22 at 0.9 eV and 9.1 at 5.8 eV. For light polarised along b, the ε₂ of the transitions between bands is already over 1 at 0.3 eV, the lowest energy that is looked at, so no onset is given. But it falls under 1 higher up. Counting only energies below 5 eV, it stays there longest from 2.82 eV, and that stretch ends at 3.24 eV. It is over 1 at the plasmon, so no clear window, in which it would stay under 1, opens there.", "At 633 nm, by axis, ε is −5.1 + 4.5i along a, −4.5 + 2.2i along b and −5.3 + 11i along c. Depending on the polarisation, it reflects 62% along a, 71% along b and 56% along c, a contrast of 15 points.", "Between 0.5 and 5 eV, a small sphere of it in water absorbs with its most prominent peak at 2.12 eV, where its cross-section for each volume is 66 μm² per μm³ and ε is −2.8 + 2.0i for the polarisation that absorbs most. The sphere's plasmon needs ε₁ near −3.5 and a small ε₂.", "From 0.50 eV to 0.69 eV the crystal is hyperbolic: ε₁ is negative for one polarisation and positive for another, and in both larger in size than ε₂. The loss matters least at 0.57 eV, where ε is −70 + 21i along a, −96 + 25i along b and 29 + 16i along c. Its lower end is set by the positive ε₁, and just beyond it ε is 14 + 15i along c. Its upper end is set by the positive ε₁, and just beyond it ε is 38 + 39i along c."]}, "run_times": {"this_property": ["r²SCAN single point with independent-particle optics (6 atoms, 480 k-points, 50 empty bands): 22 min on 4 vCPUs (AMD EPYC)."]}}